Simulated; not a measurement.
{"formula": "La6RuIn2", "space_group": "P-62m", "property": "Mössbauer parameters", "of": {"nucleus": "99Ru"}, "method": {"name": "r²SCAN", "program": "dft", "known_error": "These runs use the DFT code's usual PAW data, as the ground state did."}, "notes": ["The parameters are for atoms at rest. Velocities are for the γ ray of 89.4 keV. The coupling is eQVzz, for the excited level's tabulated quadrupole moment Q of +231 mb (Stone, IAEA, INDC(NDS)-0833, 2021).", "The hyperfine field rests on the calculated magnetic order, leaves out its orbital and dipolar parts, which can be as large, and isn't given as a value. In our tests on two oxides, with parallel spins, it was 0.9 and 2.9 times the measured one.", "The isomer shift is against Ru metal, from the density at the nucleus by a straight line that is fitted to the measured shifts of 11 sites. Four of those are complex ions, which we calculated in salts of our own choice. We haven't compared this nucleus's calculated couplings with measured ones.", "Spin–orbit coupling is left out, which can move the gradients at and beside In. In our tests it moved some heavy elements' by next to nothing, and Bi's in Bi₂Se₃ by over half.", "The gradients are those of the magnetic state, whose order, uneven filling of the orbitals or slight distortion can give a site a gradient or an asymmetry that the structure's symmetry forbids."], "caution": "The crystal's structure or ground state is in some doubt; see the notes after the results.", "values": {"sites": {"Ru": {"isomer_shift_mm_per_s": 0.17, "quadrupole_coupling_mm_per_s": 0.58, "Vzz_1e21_V_per_m2": 7.46, "asymmetry": 0.24, "Vzz_axis": "along c", "contact_hyperfine_field_T": null}}}, "structure": {"cell": {"a": 9.088, "c": 4.009}, "sites": [["La", "3f", 0.402, 0, 0], ["La", "3g", 0.7692, 0, 0.5], ["Ru", "1a", 0, 0, 0], ["In", "2d", "1/3", "2/3", 0.5]], "relaxed_in": "r²SCAN", "starting_structure": "a calculated one from the Alexandria database"}, "ground_state": {"method": "r²SCAN", "program": "dft", "energy_above_hull_meV_per_atom": 57, "magnetic_order": "ferromagnetic", "kind_of_order_is_decided_in_this_method": false}, "notes_on_the_results": {"notes": ["At Ru the calculation gives a contact hyperfine field of −6.0 T, counted as positive along the crystal's net spin moment.", "The remaining notes are on the crystal's structure and ground state.", "The magnetic order is undecided, since the lowest states are too close to rank with confidence. DFT often gives a metal weak moments that the real one lacks, so this one's may not be real.", "In its magnetic order, a distortion shifts atoms by up to 0.03 Å, which is averaged out in the structure that is given."]}, "run_times": {"this_property": ["r²SCAN single point with electric field gradients (9 atoms, 1,440 k-points, spin-polarised): 14 min on 16 vCPUs (Intel Xeon).", "r²SCAN single point with electric field gradients on a coarser k-mesh as a check (9 atoms, 660 k-points, spin-polarised): 3.3 min on 16 vCPUs (Intel Xeon).", "Together these used 4.6 vCPU-hours."]}}